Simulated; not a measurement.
{"formula": "Sc6IrAl5", "space_group": "Cmmm", "property": "Mössbauer parameters", "of": {"nucleus": "193Ir"}, "method": {"name": "r²SCAN", "program": "dft", "known_error": "These runs use's own PAW data, which differ from the ground state's."}, "notes": ["Spin–orbit coupling is left out, which can move the gradients at and beside Ir. In our tests it moved some heavy elements' by next to nothing, and Bi's in Bi₂Se₃ by over half."], "values": {"sites": {"Ir": {"isomer_shift_mm_per_s": 1.24, "quadrupole_splitting_mm_per_s": 0.96, "Vzz_1e21_V_per_m2": 6.23, "asymmetry": 0.13, "Vzz_axis": "along b"}}}, "structure": {"cell": {"a": 4.744, "b": 14.216, "c": 6.64}, "sites": [["Sc", "4k", 0, 0, 0.2454], ["Sc", "8n", 0, 0.3379, 0.2453], ["Ir", "2b", 0.5, 0, 0], ["Al", "2c", 0.5, 0, 0.5], ["Al", "4i", 0, 0.1684, 0], ["Al", "4j", 0, 0.1706, 0.5]], "relaxed_in": "r²SCAN", "starting_structure": "a calculated one from the Alexandria database"}, "ground_state": {"method": "r²SCAN", "program": "dft", "energy_above_hull_meV_per_atom": 45, "magnetic_order": "none"}, "notes_on_the_results": {"notes": ["The parameters are for atoms at rest. Velocities are for the γ ray of 73 keV. The splitting has the sign of eQVzz, for the ground level's tabulated quadrupole moment Q of +751 mb (Stone, IAEA, INDC(NDS)-0833, 2021).", "At Ir, a coarser mesh of k-points changes the quadrupole splitting by 0.05 mm/s.", "By Löwdin's projections in the DFT code, Ir's d orbitals hold 8.01 electrons, and dxy + dx²−y² − (dxz + dyz)/2 − dz² is +0.01, with z along the axis of Vzz. These counts move charge from anions to cations, so they compare only between sites with like neighbours, and to about 0.03 electron. A positive imbalance makes Vzz more positive, but uneven p orbitals, which aren't counted, often outweigh it.", "The isomer shift is against Ir metal, from the density at the nucleus by a straight line that is fitted to the measured shifts of 7 sites. So few sites make the known error itself unsure, and five of them are complex ions, which we calculated in salts of our own choice."]}, "run_times": {"this_property": ["r²SCAN single point with electric field gradients (12 atoms, 900 k-points): 90 s on 4 vCPUs (Intel Xeon).", "r²SCAN single point with electric field gradients on a coarser k-mesh as a check (12 atoms, 384 k-points): 35 s on 4 vCPUs (Intel Xeon).", "r²SCAN single point (12 atoms, 384 k-points): 38 s on 4 vCPUs (AMD EPYC).", "Together these used 11 vCPU-minutes."]}}